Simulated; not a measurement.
{"material": "amorphous Zr₀.₆Sn₀.₄O₂ on GaN", "family": "amorphous insulators on GaN and silicon carbide", "design": {"channel": "GaN", "host": "Zr", "guest": "Sn", "share": 0.4, "nitrogen": 0}, "what": "one periodic stack of amorphous Zr₀.₆Sn₀.₄O₂ and GaN(0001), with two interfaces", "formula": "Ga120Sn14Zr21H18N120O79", "method": "Quenched from the melt with the learned potential PET-MAD, and partly relaxed in r²SCAN with the channel's inner planes held. The barriers use this stack's line-up, HSE06 edges for the channel, and dielectric-dependent PBE0 edges for the vibrating glass. The channel is two mirrored halves, whose backs are capped with hydrogen and face each other across a gap.", "check_against_measurements": {"summary": "Barriers for holes were compared with 18 photoemission values from three groups, mostly of simple oxides on GaN. A change of insulator within one group's values was 0.63 eV off, against 1.03 eV for predicting no change, but among the metal oxides alone it was hardly better than predicting no change. Barriers for electrons failed the same check (1.6 eV off, no better than no change), and oxynitrides, the interface's own dipole and the other properties are unchecked.", "properties": {"barrier for holes": {"bar": "missed, with an error in a change of 0.63 eV, where 0.5 was allowed and predicting no change gives 1.03", "least_change_taken_as_resolved": "0.65 eV"}}, "failed": {"barrier for electrons": "an error in a change of 1.63 eV, against a bar of 0.50 and 1.60 for predicting no change"}}, "known_limit": "Against 12 measured cases on GaN and SiC, ten of this method's conduction edges were within about 0.8 eV, as often high as low. MgO's was about 3 eV too low, and that of an oxide of Al and Ti 1.5 eV too high. So a change in the barrier for electrons between insulators was no better than predicting none.", "caveats": ["By our own rule, a cell is partly crystallised if its cations' strongest Bragg peak is over half a perfect crystal's. Glassy ones have 0.15 to 0.4 of it, and some lie between.", "The hybrid's gaps of these glasses can miss those of real films by about 2 eV either way. Silica's is 9.9 eV against a measured 8.9 (Afanas'ev and Stesmans, 2000), and MgO's barriers on GaN are 2.3 eV for holes and 0.1 for electrons, against a measured 1.2 and 2.8 (Supardan and colleagues, 2019)."], "against_photoemission": "This very pair wasn't compared. In the check's ZrO₂ on GaN, the insulator's conduction edge over the channel's valence edge is 0.32 eV below one group's measured value, and the barrier for holes is 0.75 eV above one group's measured value. This design may miss by another amount.", "quench_ps": 13.8, "partly_crystallised": false, "strongest_bragg_peak_of_the_cations": 0.225, "barriers_ev": {"electrons": -0.256, "holes": 1.734}, "r2scan_gap_at_one_k_point_ev": 1.764, "largest_force_left_ev_angstrom": 0.14, "structure_from_learned_potential": {"lattice_angstrom": [[9.567, 5.524, 0.0], [-9.567, 5.524, 0.0], [0.0, 0.0, 45.4]], "sites_fractional": [["Ga", 0.0065, 0.5065, 0.6215], ["Ga", 0.1716, 0.8395, 0.6172], ["Ga", 0.0015, 0.0004, 0.615], ["Ga", 0.1706, 0.3367, 0.6195], ["Ga", 0.3382, 0.6682, 0.6176], ["Ga", 0.3363, 0.1686, 0.6184], ["Ga", 0.5039, 0.5012, 0.6172], ["Ga", 0.6705, 0.8397, 0.6181], ["Ga", 0.502, 0.0009, 0.617], ["Ga", 0.6684, 0.3319, 0.6173], ["Ga", 0.8365, 0.6659, 0.6186], ["Ga", 0.8393, 0.1718, 0.6195], ["N", 0.1715, 0.6713, 0.6047], ["N", 0.3373, 0.0039, 0.6031], ["N", 0.1704, 0.1692, 0.604], ["N", 0.3377, 0.5017, 0.6036], ["N", 0.5031, 0.8355, 0.6034], ["N", 0.5019, 0.3337, 0.6035], ["N", 0.6706, 0.6713, 0.6047], ["N", 0.8363, 0.0044, 0.6033], ["N", 0.6706, 0.1669, 0.6042], ["N", 0.837, 0.4987, 0.6045], ["N", 0.001, 0.832, 0.6033], ["N", 0.005, 0.34, 0.6052], ["Ga", 0.1668, 0.6666, 0.5615], ["Ga", 0.3338, 0.0005, 0.5606], ["Ga", 0.1679, 0.168, 0.561], ["Ga", 0.3335, 0.4998, 0.561], ["Ga", 0.5002, 0.8333, 0.5608], ["Ga", 0.4999, 0.333, 0.5608], ["Ga", 0.6675, 0.6677, 0.5613], ["Ga", 0.8332, 0.0009, 0.5607], ["Ga", 0.6677, 0.1667, 0.5611], ["Ga", 0.8346, 0.4997, 0.5615], ["Ga", 0.9998, 0.8325, 0.5606], ["Ga", 0.0007, 0.3347, 0.562], ["N", 0.0, 0.5, 0.5467], ["N", 0.1667, 0.8333, 0.5467], ["N", 0.0, 0.0, 0.5467], ["N", 0.1667, 0.3333, 0.5467], ["N", 0.3333, 0.6667, 0.5467], ["N", 0.3333, 0.1667, 0.5467], ["N", 0.5, 0.5, 0.5467], ["N", 0.6667, 0.8333, 0.5467], ["N", 0.5, 0.0, 0.5467], ["N", 0.6667, 0.3333, 0.5467], ["N", 0.8333, 0.6667, 0.5467], ["N", 0.8333, 0.1667, 0.5467], ["Ga", 0.0, 0.5, 0.5036], ["Ga", 0.1667, 0.8333, 0.5036], ["Ga", 0.0, 0.0, 0.5036], ["Ga", 0.1667, 0.3333, 0.5036], ["Ga", 0.3333, 0.6667, 0.5036], ["Ga", 0.3333, 0.1667, 0.5036], ["Ga", 0.5, 0.5, 0.5036], ["Ga", 0.6667, 0.8333, 0.5036], ["Ga", 0.5, 0.0, 0.5036], ["Ga", 0.6667, 0.3333, 0.5036], ["Ga", 0.8333, 0.6667, 0.5036], ["Ga", 0.8333, 0.1667, 0.5036], ["N", 0.1667, 0.6667, 0.4895], ["N", 0.3333, 1.0, 0.4895], ["N", 0.1667, 0.1667, 0.4895], ["N", 0.3333, 0.5, 0.4895], ["N", 0.5, 0.8333, 0.4895], ["N", 0.5, 0.3333, 0.4895], ["N", 0.6667, 0.6667, 0.4895], ["N", 0.8333, 1.0, 0.4895], ["N", 0.6667, 0.1667, 0.4895], ["N", 0.8333, 0.5, 0.4895], ["N", 0.0, 0.8333, 0.4895], ["N", 1.0, 0.3333, 0.4895], ["Ga", 0.1667, 0.6667, 0.4464], ["Ga", 0.3333, 1.0, 0.4464], ["Ga", 0.1667, 0.1667, 0.4464], ["Ga", 0.3333, 0.5, 0.4464], ["Ga", 0.5, 0.8333, 0.4464], ["Ga", 0.5, 0.3333, 0.4464], ["Ga", 0.6667, 0.6667, 0.4464], ["Ga", 0.8333, 1.0, 0.4464], ["Ga", 0.6667, 0.1667, 0.4464], ["Ga", 0.8333, 0.5, 0.4464], ["Ga", 0.0, 0.8333, 0.4464], ["Ga", 1.0, 0.3333, 0.4464], ["N", 0.0, 0.5, 0.4323], ["N", 0.1667, 0.8333, 0.4323], ["N", 0.0, 0.0, 0.4323], ["N", 0.1667, 0.3333, 0.4323], ["N", 0.3333, 0.6667, 0.4323], ["N", 0.3333, 0.1667, 0.4323], ["N", 0.5, 0.5, 0.4323], ["N", 0.6667, 0.8333, 0.4323], ["N", 0.5, 0.0, 0.4323], ["N", 0.6667, 0.3333, 0.4323], ["N", 0.8333, 0.6667, 0.4323], ["N", 0.8333, 0.1667, 0.4323], ["Ga", 0.0, 0.5, 0.3892], ["Ga", 0.1667, 0.8333, 0.3892], ["Ga", 0.0, 0.0, 0.3892], ["Ga", 0.1667, 0.3333, 0.3892], ["Ga", 0.3333, 0.6667, 0.3892], ["Ga", 0.3333, 0.1667, 0.3892], ["Ga", 0.5, 0.5, 0.3892], ["Ga", 0.6667, 0.8333, 0.3892], ["Ga", 0.5, 0.0, 0.3892], ["Ga", 0.6667, 0.3333, 0.3892], ["Ga", 0.8333, 0.6667, 0.3892], ["Ga", 0.8333, 0.1667, 0.3892], ["N", 0.1667, 0.6667, 0.3751], ["N", 0.3333, 1.0, 0.3751], ["N", 0.1667, 0.1667, 0.3751], ["N", 0.3333, 0.5, 0.3751], ["N", 0.5, 0.8333, 0.3751], ["N", 0.5, 0.3333, 0.3751], ["N", 0.6667, 0.6667, 0.3751], ["N", 0.8333, 1.0, 0.3751], ["N", 0.6667, 0.1667, 0.3751], ["N", 0.8333, 0.5, 0.3751], ["N", 0.0, 0.8333, 0.3751], ["N", 1.0, 0.3333, 0.3751], ["H", 0.3333, 1.0, 0.3526], ["H", 0.1667, 0.1667, 0.3526], ["H", 0.3333, 0.5, 0.3526], ["H", 0.5, 0.8333, 0.3526], ["H", 0.6667, 0.6667, 0.3526], ["H", 0.6667, 0.1667, 0.3526], ["H", 0.8333, 0.5, 0.3526], ["H", 0.0, 0.8333, 0.3526], ["H", 1.0, 0.3333, 0.3526], ["Ga", 0.0014, 0.4996, 0.9982], ["Ga", 0.1706, 0.8329, 0.9977], ["Ga", 0.0038, 0.9964, 0.0017], ["Ga", 0.1649, 0.3296, 0.9992], ["Ga", 0.3355, 0.6645, 0.9976], ["Ga", 0.3322, 0.1612, 0.0028], ["Ga", 0.5005, 0.495, 0.0009], ["Ga", 0.668, 0.8283, 0.9989], ["Ga", 0.4988, 0.9961, 0.9972], ["Ga", 0.6656, 0.331, 0.0014], ["Ga", 0.8374, 0.6662, 0.9986], ["Ga", 0.8314, 0.1618, 0.003], ["N", 0.1693, 0.6644, 0.0123], ["N", 0.3347, 0.9948, 0.0143], ["N", 0.1657, 0.1665, 0.0154], ["N", 0.3323, 0.4978, 0.0133], ["N", 0.4999, 0.8299, 0.0129], ["N", 0.5001, 0.3307, 0.0153], ["N", 0.6679, 0.6613, 0.014], ["N", 0.8336, 0.9945, 0.0144], ["N", 0.6628, 0.1607, 0.0144], ["N", 0.8362, 0.4988, 0.014], ["N", 0.0048, 0.8309, 0.0144], ["N", 0.0006, 0.3328, 0.0141], ["Ga", 0.1672, 0.6665, 0.0559], ["Ga", 0.3335, 0.9982, 0.0568], ["Ga", 0.1662, 0.1671, 0.0576], ["Ga", 0.3329, 0.5001, 0.0565], ["Ga", 0.4999, 0.8331, 0.056], ["Ga", 0.5005, 0.3336, 0.0577], ["Ga", 0.6675, 0.6661, 0.0567], ["Ga", 0.833, 0.9985, 0.0572], ["Ga", 0.665, 0.1651, 0.0571], ["Ga", 0.8344, 0.5005, 0.0566], ["Ga", 0.001, 0.8326, 0.0569], ["Ga", 0.0009, 0.3343, 0.0569], ["N", 0.0, 0.5, 0.0713], ["N", 0.1667, 0.8333, 0.0713], ["N", 0.0, 0.0, 0.0713], ["N", 0.1667, 0.3333, 0.0713], ["N", 0.3333, 0.6667, 0.0713], ["N", 0.3333, 0.1667, 0.0713], ["N", 0.5, 0.5, 0.0713], ["N", 0.6667, 0.8333, 0.0713], ["N", 0.5, 0.0, 0.0713], ["N", 0.6667, 0.3333, 0.0713], ["N", 0.8333, 0.6667, 0.0713], ["N", 0.8333, 0.1667, 0.0713], ["Ga", 0.0, 0.5, 0.1144], ["Ga", 0.1667, 0.8333, 0.1144], ["Ga", 0.0, 0.0, 0.1144], ["Ga", 0.1667, 0.3333, 0.1144], ["Ga", 0.3333, 0.6667, 0.1144], ["Ga", 0.3333, 0.1667, 0.1144], ["Ga", 0.5, 0.5, 0.1144], ["Ga", 0.6667, 0.8333, 0.1144], ["Ga", 0.5, 0.0, 0.1144], ["Ga", 0.6667, 0.3333, 0.1144], ["Ga", 0.8333, 0.6667, 0.1144], ["Ga", 0.8333, 0.1667, 0.1144], ["N", 0.1667, 0.6667, 0.1285], ["N", 0.3333, 1.0, 0.1285], ["N", 0.1667, 0.1667, 0.1285], ["N", 0.3333, 0.5, 0.1285], ["N", 0.5, 0.8333, 0.1285], ["N", 0.5, 0.3333, 0.1285], ["N", 0.6667, 0.6667, 0.1285], ["N", 0.8333, 1.0, 0.1285], ["N", 0.6667, 0.1667, 0.1285], ["N", 0.8333, 0.5, 0.1285], ["N", 0.0, 0.8333, 0.1285], ["N", 1.0, 0.3333, 0.1285], ["Ga", 0.1667, 0.6667, 0.1716], ["Ga", 0.3333, 1.0, 0.1716], ["Ga", 0.1667, 0.1667, 0.1716], ["Ga", 0.3333, 0.5, 0.1716], ["Ga", 0.5, 0.8333, 0.1716], ["Ga", 0.5, 0.3333, 0.1716], ["Ga", 0.6667, 0.6667, 0.1716], ["Ga", 0.8333, 1.0, 0.1716], ["Ga", 0.6667, 0.1667, 0.1716], ["Ga", 0.8333, 0.5, 0.1716], ["Ga", 0.0, 0.8333, 0.1716], ["Ga", 1.0, 0.3333, 0.1716], ["N", 0.0, 0.5, 0.1857], ["N", 0.1667, 0.8333, 0.1857], ["N", 0.0, 0.0, 0.1857], ["N", 0.1667, 0.3333, 0.1857], ["N", 0.3333, 0.6667, 0.1857], ["N", 0.3333, 0.1667, 0.1857], ["N", 0.5, 0.5, 0.1857], ["N", 0.6667, 0.8333, 0.1857], ["N", 0.5, 0.0, 0.1857], ["N", 0.6667, 0.3333, 0.1857], ["N", 0.8333, 0.6667, 0.1857], ["N", 0.8333, 0.1667, 0.1857], ["Ga", 0.0, 0.5, 0.2288], ["Ga", 0.1667, 0.8333, 0.2288], ["Ga", 0.0, 0.0, 0.2288], ["Ga", 0.1667, 0.3333, 0.2288], ["Ga", 0.3333, 0.6667, 0.2288], ["Ga", 0.3333, 0.1667, 0.2288], ["Ga", 0.5, 0.5, 0.2288], ["Ga", 0.6667, 0.8333, 0.2288], ["Ga", 0.5, 0.0, 0.2288], ["Ga", 0.6667, 0.3333, 0.2288], ["Ga", 0.8333, 0.6667, 0.2288], ["Ga", 0.8333, 0.1667, 0.2288], ["N", 0.1667, 0.6667, 0.2429], ["N", 0.3333, 1.0, 0.2429], ["N", 0.1667, 0.1667, 0.2429], ["N", 0.3333, 0.5, 0.2429], ["N", 0.5, 0.8333, 0.2429], ["N", 0.5, 0.3333, 0.2429], ["N", 0.6667, 0.6667, 0.2429], ["N", 0.8333, 1.0, 0.2429], ["N", 0.6667, 0.1667, 0.2429], ["N", 0.8333, 0.5, 0.2429], ["N", 0.0, 0.8333, 0.2429], ["N", 1.0, 0.3333, 0.2429], ["H", 0.3333, 1.0, 0.2654], ["H", 0.1667, 0.1667, 0.2654], ["H", 0.3333, 0.5, 0.2654], ["H", 0.5, 0.8333, 0.2654], ["H", 0.6667, 0.6667, 0.2654], ["H", 0.6667, 0.1667, 0.2654], ["H", 0.8333, 0.5, 0.2654], ["H", 0.0, 0.8333, 0.2654], ["H", 1.0, 0.3333, 0.2654], ["O", 0.4775, 0.479, 0.9597], ["O", 0.9273, 0.9215, 0.9092], ["Zr", 0.8217, 0.3189, 0.9396], ["Sn", 0.1088, 0.7, 0.686], ["O", 0.6325, 0.9092, 0.8523], ["O", 0.3373, 0.8942, 0.7626], ["Zr", 0.3007, 0.398, 0.7494], ["O", 0.5194, 0.5337, 0.7565], ["Zr", 0.7537, 0.5894, 0.8747], ["Sn", 0.346, 0.4952, 0.6813], ["Sn", 0.5243, 0.6523, 0.9359], ["O", 0.216, 0.6939, 0.9063], ["Zr", 0.1521, 0.0179, 0.6851], ["O", 0.8341, 0.6436, 0.6585], ["O", 0.8053, 0.1977, 0.8382], ["O", 0.6678, 0.8102, 0.9594], ["O", 0.8622, 0.6739, 0.9592], ["O", 0.3953, 0.433, 0.8315], ["O", 0.1799, 0.8312, 0.9569], ["O", 0.4892, 0.1337, 0.8421], ["O", 0.1291, 0.4422, 0.8786], ["Zr", 0.5569, 0.2174, 0.8841], ["O", 0.265, 0.529, 0.7208], ["O", 0.0928, 0.2456, 0.7654], ["Sn", 0.4598, 0.9361, 0.8457], ["Sn", 0.0935, 0.0311, 0.8775], ["Sn", 0.8506, 0.5184, 0.8053], ["O", 0.6806, 0.3307, 0.9617], ["O", 0.3045, 0.7787, 0.703], ["O", 0.5252, 0.7966, 0.9079], ["O", 0.5997, 0.3385, 0.7115], ["O", 0.7421, 0.6224, 0.7167], ["O", 0.3419, 0.6581, 0.9548], ["Zr", 0.9281, 0.0311, 0.7519], ["Zr", 0.3289, 0.2969, 0.9365], ["Sn", 0.8594, 0.0282, 0.6795], ["O", 0.5328, 0.1694, 0.7614], ["O", 0.317, 0.0775, 0.7146], ["O", 0.9313, 0.4058, 0.792], ["Zr", 0.9302, 0.2372, 0.8725], ["O", 0.0223, 0.0769, 0.7103], ["Sn", 0.0553, 0.92, 0.8061], ["O", 0.9821, 0.7247, 0.7907], ["O", 0.3461, 0.4827, 0.9094], ["O", 0.4442, 0.2644, 0.9081], ["O", 0.9112, 0.5772, 0.847], ["O", 0.678, 0.8819, 0.6583], ["O", 0.641, 0.3165, 0.6581], ["Zr", 0.9335, 0.7191, 0.7438], ["O", 0.1652, 0.92, 0.901], ["O", 0.1427, 0.1957, 0.9058], ["O", 0.3673, 0.671, 0.6577], ["Zr", 0.2677, 0.6859, 0.7456], ["O", 0.1684, 0.8621, 0.6577], ["O", 0.1599, 0.3201, 0.9576], ["O", 0.4598, 0.9933, 0.8902], ["O", 0.1951, 0.3428, 0.6589], ["O", 0.5261, 0.6737, 0.6977], ["Zr", 0.4953, 0.1495, 0.6862], ["O", 0.0129, 0.9934, 0.961], ["Zr", 0.7288, 0.8645, 0.8871], ["O", 0.665, 0.6572, 0.9062], ["O", 0.9315, 0.0531, 0.8601], ["O", 0.856, 0.1818, 0.6598], ["O", 0.5551, 0.9627, 0.8048], ["Zr", 0.4333, 0.2748, 0.8224], ["Sn", 0.0119, 0.8201, 0.9355], ["O", 0.5991, 0.3966, 0.8604], ["O", 0.0844, 0.9602, 0.7599], ["O", 0.8191, 0.8154, 0.7567], ["O", 0.0064, 0.4827, 0.9566], ["Zr", 0.5661, 0.0018, 0.7583], ["Zr", 0.2711, 0.3786, 0.8655], ["O", 0.9959, 0.996, 0.6559], ["O", 0.8023, 0.5209, 0.7613], ["O", 0.7651, 0.7494, 0.8554], ["O", 0.0714, 0.642, 0.7326], ["Sn", 0.3863, 0.8565, 0.9265], ["O", 0.9235, 0.9956, 0.8012], ["O", 0.2625, 0.0612, 0.8049], ["O", 0.7582, 0.2999, 0.8967], ["O", 0.3223, 0.1653, 0.9636], ["O", 0.497, 0.9919, 0.9567], ["O", 0.5088, 0.4877, 0.6585], ["O", 0.2652, 0.1926, 0.8566], ["O", 0.4951, 0.7935, 0.7463], ["Zr", 0.9597, 0.1132, 0.9353], ["O", 0.4925, 0.9956, 0.6581], ["O", 0.0318, 0.5326, 0.6619], ["O", 0.7493, 0.9415, 0.7171], ["O", 0.7742, 0.0659, 0.7717], ["O", 0.3446, 0.3534, 0.7116], ["Sn", 0.7634, 0.0221, 0.8177], ["O", 0.837, 0.1635, 0.9621], ["Zr", 0.5058, 0.8497, 0.6864], ["Zr", 0.6321, 0.7187, 0.7348], ["Sn", 0.0812, 0.3694, 0.7972], ["O", 0.3827, 0.2805, 0.7733], ["O", 0.0378, 0.8241, 0.7054], ["Sn", 0.6751, 0.4966, 0.68], ["O", 0.2639, 0.7811, 0.8442], ["O", 0.941, 0.6649, 0.9002], ["O", 0.6345, 0.3953, 0.8024], ["O", 0.5563, 0.0333, 0.7124], ["O", 0.8069, 0.0694, 0.9042], ["O", 0.0614, 0.8782, 0.8483], ["O", 0.3329, 0.1427, 0.6595], ["Sn", 0.1114, 0.7437, 0.8729], ["Zr", 0.3119, 0.0626, 0.7604], ["O", 0.9865, 0.3079, 0.9177], ["Zr", 0.5948, 0.3897, 0.7554], ["Zr", 0.1671, 0.4947, 0.924], ["O", 0.2436, 0.532, 0.7775], ["O", 0.0973, 0.3, 0.8356]]}, "structure_after_r2scan": {"lattice_angstrom": [[9.567, 5.524, 0.0], [-9.567, 5.524, 0.0], [0.0, 0.0, 45.4]], "sites_fractional": [["Ga", 0.0039, 0.507, 0.6213], ["Ga", 0.1685, 0.8395, 0.6173], ["Ga", 0.9983, 0.0004, 0.6148], ["Ga", 0.1679, 0.3373, 0.6191], ["Ga", 0.3354, 0.6689, 0.6175], ["Ga", 0.3332, 0.1684, 0.6183], ["Ga", 0.5003, 0.5013, 0.6173], ["Ga", 0.6671, 0.8395, 0.6178], ["Ga", 0.4992, 0.0014, 0.6171], ["Ga", 0.6658, 0.3323, 0.6177], ["Ga", 0.8331, 0.6657, 0.6185], ["Ga", 0.8364, 0.1722, 0.6192], ["N", 0.1689, 0.6716, 0.6047], ["N", 0.3345, 0.0039, 0.6033], ["N", 0.1677, 0.1693, 0.604], ["N", 0.3353, 0.5024, 0.6036], ["N", 0.5003, 0.8362, 0.6034], ["N", 0.4994, 0.3342, 0.6038], ["N", 0.6675, 0.6709, 0.6047], ["N", 0.8334, 0.0045, 0.6032], ["N", 0.6678, 0.1676, 0.6043], ["N", 0.8344, 0.4988, 0.6046], ["N", 0.9982, 0.832, 0.6034], ["N", 0.0024, 0.3403, 0.6052], ["Ga", 0.1665, 0.6667, 0.5614], ["Ga", 0.3335, 0.0006, 0.5606], ["Ga", 0.1677, 0.168, 0.5609], ["Ga", 0.3335, 0.5001, 0.5609], ["Ga", 0.5, 0.8336, 0.5607], ["Ga", 0.4998, 0.3331, 0.5608], ["Ga", 0.6671, 0.6675, 0.5612], ["Ga", 0.8329, 0.0009, 0.5605], ["Ga", 0.6673, 0.1668, 0.5611], ["Ga", 0.8342, 0.4997, 0.5615], ["Ga", 0.9995, 0.8324, 0.5606], ["Ga", 0.0005, 0.3348, 0.5618], ["N", 0.0, 0.5, 0.5467], ["N", 0.1667, 0.8333, 0.5467], ["N", 0.0, 0.0, 0.5467], ["N", 0.1667, 0.3333, 0.5467], ["N", 0.3333, 0.6667, 0.5467], ["N", 0.3333, 0.1667, 0.5467], ["N", 0.5, 0.5, 0.5467], ["N", 0.6667, 0.8333, 0.5467], ["N", 0.5, 0.0, 0.5467], ["N", 0.6667, 0.3333, 0.5467], ["N", 0.8333, 0.6667, 0.5467], ["N", 0.8333, 0.1667, 0.5467], ["Ga", 0.0, 0.5, 0.5036], ["Ga", 0.1667, 0.8333, 0.5036], ["Ga", 0.0, 0.0, 0.5036], ["Ga", 0.1667, 0.3333, 0.5036], ["Ga", 0.3333, 0.6667, 0.5036], ["Ga", 0.3333, 0.1667, 0.5036], ["Ga", 0.5, 0.5, 0.5036], ["Ga", 0.6667, 0.8333, 0.5036], ["Ga", 0.5, 0.0, 0.5036], ["Ga", 0.6667, 0.3333, 0.5036], ["Ga", 0.8333, 0.6667, 0.5036], ["Ga", 0.8333, 0.1667, 0.5036], ["N", 0.1667, 0.6667, 0.4895], ["N", 0.3333, 1.0, 0.4895], ["N", 0.1667, 0.1667, 0.4895], ["N", 0.3333, 0.5, 0.4895], ["N", 0.5, 0.8333, 0.4895], ["N", 0.5, 0.3333, 0.4895], ["N", 0.6667, 0.6667, 0.4895], ["N", 0.8333, 1.0, 0.4895], ["N", 0.6667, 0.1667, 0.4895], ["N", 0.8333, 0.5, 0.4895], ["N", 0.0, 0.8333, 0.4895], ["N", 1.0, 0.3333, 0.4895], ["Ga", 0.1667, 0.6667, 0.4464], ["Ga", 0.3333, 1.0, 0.4464], ["Ga", 0.1667, 0.1667, 0.4464], ["Ga", 0.3333, 0.5, 0.4464], ["Ga", 0.5, 0.8333, 0.4464], ["Ga", 0.5, 0.3333, 0.4464], ["Ga", 0.6667, 0.6667, 0.4464], ["Ga", 0.8333, 1.0, 0.4464], ["Ga", 0.6667, 0.1667, 0.4464], ["Ga", 0.8333, 0.5, 0.4464], ["Ga", 0.0, 0.8333, 0.4464], ["Ga", 1.0, 0.3333, 0.4464], ["N", 0.0, 0.5, 0.4323], ["N", 0.1667, 0.8333, 0.4323], ["N", 0.0, 0.0, 0.4323], ["N", 0.1667, 0.3333, 0.4323], ["N", 0.3333, 0.6667, 0.4323], ["N", 0.3333, 0.1667, 0.4323], ["N", 0.5, 0.5, 0.4323], ["N", 0.6667, 0.8333, 0.4323], ["N", 0.5, 0.0, 0.4323], ["N", 0.6667, 0.3333, 0.4323], ["N", 0.8333, 0.6667, 0.4323], ["N", 0.8333, 0.1667, 0.4323], ["Ga", 0.0, 0.5, 0.3892], ["Ga", 0.1667, 0.8333, 0.3892], ["Ga", 0.0, 0.0, 0.3892], ["Ga", 0.1667, 0.3333, 0.3892], ["Ga", 0.3333, 0.6667, 0.3892], ["Ga", 0.3333, 0.1667, 0.3892], ["Ga", 0.5, 0.5, 0.3892], ["Ga", 0.6667, 0.8333, 0.3892], ["Ga", 0.5, 0.0, 0.3892], ["Ga", 0.6667, 0.3333, 0.3892], ["Ga", 0.8333, 0.6667, 0.3892], ["Ga", 0.8333, 0.1667, 0.3892], ["N", 0.1667, 0.6667, 0.3751], ["N", 0.3333, 1.0, 0.3751], ["N", 0.1667, 0.1667, 0.3751], ["N", 0.3333, 0.5, 0.3751], ["N", 0.5, 0.8333, 0.3751], ["N", 0.5, 0.3333, 0.3751], ["N", 0.6667, 0.6667, 0.3751], ["N", 0.8333, 1.0, 0.3751], ["N", 0.6667, 0.1667, 0.3751], ["N", 0.8333, 0.5, 0.3751], ["N", 0.0, 0.8333, 0.3751], ["N", 1.0, 0.3333, 0.3751], ["H", 0.3333, 1.0, 0.3526], ["H", 0.1667, 0.1667, 0.3526], ["H", 0.3333, 0.5, 0.3526], ["H", 0.5, 0.8333, 0.3526], ["H", 0.6667, 0.6667, 0.3526], ["H", 0.6667, 0.1667, 0.3526], ["H", 0.8333, 0.5, 0.3526], ["H", 0.0, 0.8333, 0.3526], ["H", 1.0, 0.3333, 0.3526], ["Ga", 0.9997, 0.5002, 0.9987], ["Ga", 0.1691, 0.8337, 0.9976], ["Ga", 0.002, 0.997, 0.0016], ["Ga", 0.1626, 0.3299, 0.9995], ["Ga", 0.3332, 0.6648, 0.9982], ["Ga", 0.3306, 0.162, 0.0027], ["Ga", 0.499, 0.4963, 0.001], ["Ga", 0.6658, 0.8283, 0.9991], ["Ga", 0.4971, 0.996, 0.9977], ["Ga", 0.6636, 0.3313, 0.0014], ["Ga", 0.8358, 0.6668, 0.9988], ["Ga", 0.8294, 0.1619, 0.0033], ["N", 0.1674, 0.6655, 0.0123], ["N", 0.3331, 0.9956, 0.0141], ["N", 0.1642, 0.1668, 0.0152], ["N", 0.3304, 0.4981, 0.0133], ["N", 0.4984, 0.83, 0.013], ["N", 0.4982, 0.3313, 0.015], ["N", 0.6668, 0.6621, 0.0139], ["N", 0.8321, 0.9948, 0.0143], ["N", 0.6612, 0.1613, 0.0144], ["N", 0.8345, 0.4992, 0.0138], ["N", 0.0037, 0.8317, 0.0142], ["N", 0.9987, 0.3332, 0.0141], ["Ga", 0.167, 0.6668, 0.0561], ["Ga", 0.3333, 0.9984, 0.0569], ["Ga", 0.1661, 0.1671, 0.0577], ["Ga", 0.3327, 0.5001, 0.0567], ["Ga", 0.4997, 0.8331, 0.0563], ["Ga", 0.5001, 0.3335, 0.0577], ["Ga", 0.6673, 0.6663, 0.0568], ["Ga", 0.8329, 0.9985, 0.0573], ["Ga", 0.6647, 0.1653, 0.0573], ["Ga", 0.8342, 0.5006, 0.0567], ["Ga", 0.0009, 0.8326, 0.0569], ["Ga", 0.0007, 0.3344, 0.0571], ["N", 0.0, 0.5, 0.0713], ["N", 0.1667, 0.8333, 0.0713], ["N", 0.0, 0.0, 0.0713], ["N", 0.1667, 0.3333, 0.0713], ["N", 0.3333, 0.6667, 0.0713], ["N", 0.3333, 0.1667, 0.0713], ["N", 0.5, 0.5, 0.0713], ["N", 0.6667, 0.8333, 0.0713], ["N", 0.5, 0.0, 0.0713], ["N", 0.6667, 0.3333, 0.0713], ["N", 0.8333, 0.6667, 0.0713], ["N", 0.8333, 0.1667, 0.0713], ["Ga", 0.0, 0.5, 0.1144], ["Ga", 0.1667, 0.8333, 0.1144], ["Ga", 0.0, 0.0, 0.1144], ["Ga", 0.1667, 0.3333, 0.1144], ["Ga", 0.3333, 0.6667, 0.1144], ["Ga", 0.3333, 0.1667, 0.1144], ["Ga", 0.5, 0.5, 0.1144], ["Ga", 0.6667, 0.8333, 0.1144], ["Ga", 0.5, 0.0, 0.1144], ["Ga", 0.6667, 0.3333, 0.1144], ["Ga", 0.8333, 0.6667, 0.1144], ["Ga", 0.8333, 0.1667, 0.1144], ["N", 0.1667, 0.6667, 0.1285], ["N", 0.3333, 1.0, 0.1285], ["N", 0.1667, 0.1667, 0.1285], ["N", 0.3333, 0.5, 0.1285], ["N", 0.5, 0.8333, 0.1285], ["N", 0.5, 0.3333, 0.1285], ["N", 0.6667, 0.6667, 0.1285], ["N", 0.8333, 1.0, 0.1285], ["N", 0.6667, 0.1667, 0.1285], ["N", 0.8333, 0.5, 0.1285], ["N", 0.0, 0.8333, 0.1285], ["N", 1.0, 0.3333, 0.1285], ["Ga", 0.1667, 0.6667, 0.1716], ["Ga", 0.3333, 1.0, 0.1716], ["Ga", 0.1667, 0.1667, 0.1716], ["Ga", 0.3333, 0.5, 0.1716], ["Ga", 0.5, 0.8333, 0.1716], ["Ga", 0.5, 0.3333, 0.1716], ["Ga", 0.6667, 0.6667, 0.1716], ["Ga", 0.8333, 1.0, 0.1716], ["Ga", 0.6667, 0.1667, 0.1716], ["Ga", 0.8333, 0.5, 0.1716], ["Ga", 0.0, 0.8333, 0.1716], ["Ga", 1.0, 0.3333, 0.1716], ["N", 0.0, 0.5, 0.1857], ["N", 0.1667, 0.8333, 0.1857], ["N", 0.0, 0.0, 0.1857], ["N", 0.1667, 0.3333, 0.1857], ["N", 0.3333, 0.6667, 0.1857], ["N", 0.3333, 0.1667, 0.1857], ["N", 0.5, 0.5, 0.1857], ["N", 0.6667, 0.8333, 0.1857], ["N", 0.5, 0.0, 0.1857], ["N", 0.6667, 0.3333, 0.1857], ["N", 0.8333, 0.6667, 0.1857], ["N", 0.8333, 0.1667, 0.1857], ["Ga", 0.0, 0.5, 0.2288], ["Ga", 0.1667, 0.8333, 0.2288], ["Ga", 0.0, 0.0, 0.2288], ["Ga", 0.1667, 0.3333, 0.2288], ["Ga", 0.3333, 0.6667, 0.2288], ["Ga", 0.3333, 0.1667, 0.2288], ["Ga", 0.5, 0.5, 0.2288], ["Ga", 0.6667, 0.8333, 0.2288], ["Ga", 0.5, 0.0, 0.2288], ["Ga", 0.6667, 0.3333, 0.2288], ["Ga", 0.8333, 0.6667, 0.2288], ["Ga", 0.8333, 0.1667, 0.2288], ["N", 0.1667, 0.6667, 0.2429], ["N", 0.3333, 1.0, 0.2429], ["N", 0.1667, 0.1667, 0.2429], ["N", 0.3333, 0.5, 0.2429], ["N", 0.5, 0.8333, 0.2429], ["N", 0.5, 0.3333, 0.2429], ["N", 0.6667, 0.6667, 0.2429], ["N", 0.8333, 1.0, 0.2429], ["N", 0.6667, 0.1667, 0.2429], ["N", 0.8333, 0.5, 0.2429], ["N", 0.0, 0.8333, 0.2429], ["N", 1.0, 0.3333, 0.2429], ["H", 0.3333, 1.0, 0.2654], ["H", 0.1667, 0.1667, 0.2654], ["H", 0.3333, 0.5, 0.2654], ["H", 0.5, 0.8333, 0.2654], ["H", 0.6667, 0.6667, 0.2654], ["H", 0.6667, 0.1667, 0.2654], ["H", 0.8333, 0.5, 0.2654], ["H", 0.0, 0.8333, 0.2654], ["H", 1.0, 0.3333, 0.2654], ["O", 0.4724, 0.4802, 0.9597], ["O", 0.9188, 0.9229, 0.909], ["Zr", 0.8161, 0.3193, 0.9401], ["Sn", 0.1021, 0.7018, 0.6863], ["O", 0.6237, 0.9124, 0.8525], ["O", 0.3273, 0.8959, 0.7628], ["Zr", 0.2894, 0.3984, 0.7497], ["O", 0.5089, 0.5339, 0.7563], ["Zr", 0.7451, 0.5928, 0.875], ["Sn", 0.3372, 0.4979, 0.6815], ["Sn", 0.5148, 0.6531, 0.936], ["O", 0.2077, 0.6954, 0.9063], ["Zr", 0.1441, 0.0186, 0.6851], ["O", 0.8257, 0.6429, 0.6586], ["O", 0.7976, 0.2018, 0.8377], ["O", 0.6598, 0.8087, 0.9595], ["O", 0.8584, 0.6761, 0.9592], ["O", 0.39, 0.437, 0.8332], ["O", 0.1764, 0.8344, 0.9563], ["O", 0.4801, 0.1373, 0.8427], ["O", 0.1197, 0.4447, 0.8794], ["Zr", 0.5505, 0.2208, 0.8846], ["O", 0.2546, 0.5303, 0.7209], ["O", 0.0804, 0.2476, 0.7656], ["Sn", 0.4519, 0.9405, 0.8461], ["Sn", 0.0837, 0.0332, 0.8773], ["Sn", 0.8402, 0.5201, 0.8055], ["O", 0.6722, 0.3288, 0.9614], ["O", 0.2979, 0.7816, 0.7034], ["O", 0.5155, 0.7987, 0.9083], ["O", 0.5882, 0.3409, 0.7117], ["O", 0.7337, 0.6254, 0.7166], ["O", 0.3337, 0.6574, 0.955], ["Zr", 0.9175, 0.0335, 0.7519], ["Zr", 0.3228, 0.2983, 0.9372], ["Sn", 0.8501, 0.0265, 0.6792], ["O", 0.522, 0.1708, 0.7614], ["O", 0.3073, 0.078, 0.7147], ["O", 0.9265, 0.4143, 0.7911], ["Zr", 0.92, 0.2404, 0.8729], ["O", 0.0101, 0.0753, 0.7101], ["Sn", 0.0451, 0.9224, 0.8063], ["O", 0.971, 0.7271, 0.7908], ["O", 0.3374, 0.4834, 0.9099], ["O", 0.4358, 0.2681, 0.9078], ["O", 0.9016, 0.5797, 0.8468], ["O", 0.6708, 0.8803, 0.658], ["O", 0.6353, 0.3183, 0.6585], ["Zr", 0.9244, 0.7219, 0.7439], ["O", 0.1574, 0.9233, 0.9006], ["O", 0.1361, 0.1997, 0.9052], ["O", 0.3616, 0.6746, 0.6578], ["Zr", 0.2578, 0.6872, 0.7458], ["O", 0.1628, 0.8635, 0.6579], ["O", 0.1535, 0.3196, 0.9577], ["O", 0.451, 0.9958, 0.8904], ["O", 0.1875, 0.3478, 0.6587], ["O", 0.5169, 0.6753, 0.698], ["Zr", 0.4874, 0.1517, 0.6863], ["O", 0.0078, 0.9953, 0.9607], ["Zr", 0.7192, 0.8662, 0.8874], ["O", 0.6556, 0.66, 0.9062], ["O", 0.9224, 0.0567, 0.8599], ["O", 0.8465, 0.1797, 0.6596], ["O", 0.5462, 0.9669, 0.8053], ["Zr", 0.4234, 0.2773, 0.8233], ["Sn", 0.0058, 0.8231, 0.9355], ["O", 0.5934, 0.3986, 0.8607], ["O", 0.0737, 0.962, 0.7601], ["O", 0.8094, 0.8184, 0.7563], ["O", 0.001, 0.4838, 0.9568], ["Zr", 0.5546, 0.0027, 0.7586], ["Zr", 0.262, 0.3805, 0.8667], ["O", 0.9893, 0.9972, 0.6558], ["O", 0.7919, 0.5244, 0.7617], ["O", 0.7559, 0.7527, 0.8554], ["O", 0.0616, 0.6426, 0.7324], ["Sn", 0.3763, 0.8583, 0.9271], ["O", 0.9126, 0.9971, 0.801], ["O", 0.2515, 0.0629, 0.8048], ["O", 0.753, 0.3005, 0.8968], ["O", 0.3163, 0.1643, 0.9633], ["O", 0.4911, 0.9902, 0.9571], ["O", 0.501, 0.4895, 0.6589], ["O", 0.2545, 0.1943, 0.8563], ["O", 0.4853, 0.7946, 0.7467], ["Zr", 0.9535, 0.1152, 0.9354], ["O", 0.4879, 0.9984, 0.6582], ["O", 0.0262, 0.5366, 0.6618], ["O", 0.7346, 0.9408, 0.7162], ["O", 0.7618, 0.0637, 0.7716], ["O", 0.3309, 0.3535, 0.7117], ["Sn", 0.7541, 0.0244, 0.8181], ["O", 0.8321, 0.1638, 0.9624], ["Zr", 0.5012, 0.8536, 0.6867], ["Zr", 0.6218, 0.7197, 0.7352], ["Sn", 0.0712, 0.3717, 0.7975], ["O", 0.3721, 0.2822, 0.7736], ["O", 0.0302, 0.8255, 0.7054], ["Sn", 0.6665, 0.4982, 0.6803], ["O", 0.2562, 0.7866, 0.8443], ["O", 0.9335, 0.6685, 0.8999], ["O", 0.6246, 0.3963, 0.8024], ["O", 0.5461, 0.0348, 0.7128], ["O", 0.7997, 0.0713, 0.9045], ["O", 0.0518, 0.8802, 0.8483], ["O", 0.3255, 0.1432, 0.6595], ["Sn", 0.1037, 0.7473, 0.8731], ["Zr", 0.3015, 0.0646, 0.7606], ["O", 0.9794, 0.3082, 0.9181], ["Zr", 0.5842, 0.3906, 0.7558], ["Zr", 0.1588, 0.497, 0.9247], ["O", 0.234, 0.5325, 0.7775], ["O", 0.0894, 0.3071, 0.8359]]}, "definitions": "The barrier for holes is the channel's valence edge less the insulator's, and that for electrons is the insulator's conduction edge less the channel's. By our own rule, the glass's valence edge passes over one filled level for every 20 anions, which in oxides usually puts it 0.2 to 0.7 eV under the highest, and with nitrogen can put it further. Its conduction edge passes over up to as many empty levels that are spread over fewer than ten atoms.", "run_times": ["r²SCAN and HSE06 on the channel's crystal (4 atoms): 11 s on 16 vCPUs (Intel Xeon).", "melt, quench and vibrations of the glass with PET-MAD, 6 runs (105 atoms): 2,635 to 2,782 s each on 4 vCPUs (AMD EPYC).", "r²SCAN relaxation of the glass in the DFT code, 6 runs (105 atoms): 156 to 496 s each on 16 vCPUs (AMD EPYC, Intel Xeon).", "levels of the glass in the DFT code, once with HSE06 and twice with dielectric-dependent PBE0, 6 runs (105 atoms): 268 to 823 s each on 16 vCPUs (AMD EPYC, Intel Xeon).", "melt and quench of the insulator on the channel with PET-MAD, 10 runs (282 atoms): 1,412 to 3,982 s each on 16 vCPUs (AMD EPYC).", "r²SCAN relaxation of the stack in the DFT code, 10 runs (372 atoms): 296 to 666 s each on 16 vCPUs (AMD EPYC, Intel Xeon)."]}